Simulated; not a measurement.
{"formula": "Ba3SnO5", "space_group": "I4/mcm", "property": "point defect", "of": {"defect": "O vacancy", "site": ["O", "4c", 0, 0, 0]}, "method": {"name": "r²SCAN supercell at one k-point, searched from several starting structures in PBEsol, corrected for its size, and set against HSE06's band edges", "program": "VASP 6.6.1, with our DFT code for the band edges and the permittivity, and pydefect 0.10.1 for the correction", "known_error": "Seven anion vacancies' levels were 0.6 eV from measured ones on average; formation energies were 0.5 eV off for Schottky and Frenkel pairs, nearly all in halides, and a like calculation of neutral oxygen vacancies was 0.8 eV off."}, "notes": ["Charges from +2 to 0 were calculated, in a supercell of 72 atoms whose images lie 10.3 Å apart. There, at one mean-value k-point, away from Γ, VASP relaxed six defect structures with PBEsol, and then, with r²SCAN, the best at each charge that the defect held. A relaxation stops, often at its first step in the second functional, once it is predicted to gain under 4 meV more in the first or 8 meV in the second, and that gain is counted. One that runs out of steps may have up to 50 meV left. The size correction (after Kumagai and Oba) uses a static permittivity taken as 28 to over 200 by axis. In our DFT code's perturbation theory with r²SCAN a polar vibration is imaginary, at 100i cm⁻¹, so the crystal has no static permittivity of its own, and that vibration is taken as real and very soft. Of two sites it is on the one that is lowest at a charge of +2, by 2.85 eV in PBEsol. Its other charges were started only there, and on another site its levels may differ.", "The remaining notes are on the crystal's structure and ground state.", "The gap of an oxide of Zn, Cd, In or tetravalent Sn in r²SCAN is often half the real one."], "caution": "Some of these results are doubtful; see the notes after them.", "structure": {"cell": {"a": 7.317, "c": 12.409}, "sites": [["Ba", "4a", 0, 0, 0.25], ["Ba", "8h", 0.1812, 0.6812, 0], ["Sn", "4b", 0, 0.5, 0.25], ["O", "4c", 0, 0, 0], ["O", "16l", 0.1474, 0.6474, 0.3481]], "relaxed_in": "r²SCAN", "starting_structure": "a calculated one from the Alexandria database"}, "values": {"stable_charges": null, "transition_levels": null, "formation_energy_with_fermi_level_at_valence_band_top_eV": null, "formation_energy_with_fermi_level_in_mid_gap_eV": null}, "ground_state": {"method": "r²SCAN", "program": "our DFT code", "energy_above_hull_meV_per_atom": 111, "magnetic_order": "none"}, "notes_on_the_results": {"notes": ["By its imaginary polar vibration the perfect crystal would distort at 0 K, and these numbers are for the undistorted form.", "The band edges are HSE06's, by our DFT code, 2.9 eV apart. Aligned by the mean electrostatic potential, HSE06's valence-band top lies 0.73 eV below r²SCAN's, and its conduction-band bottom 0.33 eV above r²SCAN's, whose gap is 1.85 eV with the supercell's settings. These values leave out spin–orbit coupling, which hardly changes the ground state's gap. Unless it is said below, a deep level stays put while those edges move, so its depth changes by that edge's shift.", "The defect's levels aren't settled, since the perfect crystal itself gains by the distortion that the defect sets off.", "What follows is what came out all the same, and none of it is settled. Started from the distortion around one of the defect's states, the perfect supercell falls by 1.31 eV in PBEsol, and each state's energy may hold a gain of that kind. As the Fermi level rises through the gap, the defect's charge goes from +2 to +1, then 0. (+2/+1) lies 2.18 eV above the valence-band top and 0.72 eV below the conduction-band bottom: its electron traps itself on and around one Sn (one with 4 O neighbours). That comes from the closed shell's own orbital, counted from the band edge, which avoids the self-interaction that spreads such a carrier. This level moves with that edge, so HSE06's shift is no part of its depth. In our tests an electron that spreads this far over its neighbours came out up to 1 eV deeper than in HSE06, where that charge often wasn't stable. (+1/0) isn't settled: at a charge of 0, a further electron may well be held like the one before it, but this method can't show by how much. It isn't known whether the defect can turn negative.", "At a charge of +2, its 6 nearest Ba (at first 2.68 to 3.10 Å away) move by 0.2 to 0.4 Å outwards. At a charge of +1 the defect has the trapped electron. 32% of its orbital is on one Sn, with 46% in all on three O nearby. The Sn's 4 bonds to O, of 1.96 Å, lengthen by between 0.06 and 0.14 Å. The Sn moves 0.33 Å relative to those neighbours.", "Formation energy, not settled: −1.65 eV with the Fermi level in mid-gap (−4.54 eV at the valence-band top and 0.53 eV or less at the conduction-band bottom), under the conditions of growth that favour the defect most, with a chemical potential, counted from the element at 0 K, of −3.58 eV for O, in equilibrium with solid BaO from the Materials Project, solid Ba₂SnO₄ from the Materials Project and solid BaSn₂ from the Materials Project. Under the conditions that favour it least, it costs 2.48 eV more. Where the energy is below zero, the defect would form until it had moved the Fermi level. These energies put the crystal 111 meV per atom above its competing phases of other formulas, so it is taken as level with them, which narrows the chemical potentials' range or fixes them.", "At a charge of +1 the defect can capture a hole from the valence-band top, which frees 2.18 eV. Its luminescence isn't settled, since its levels aren't, so these numbers are only for information. The atoms then move, by 5.8 amu^½ Å in mass-weighted distance, and give 1.47 eV to phonons, so the emission peaks at 0.71 eV. Of that relaxation, 0.28 eV is the correction for the cell's size, mostly for the ions' polarisation beyond it. The motion and its forces are only those within the cell. By the forces that set off that motion, the phonons' mean energy is 45 meV, and so the Huang–Rhys factor is 32. That makes the band 0.61 eV wide at half its height in the cold, and 0.72 eV at 300 K. The two states' parabolas cross 0.09 eV up, which is the classical barrier to capture without light. Any error in HSE06's gap passes into these energies."]}, "run_times": {"this_property": ["Our DFT code, r²SCAN single point (18 atoms, 32 k-points): 8 s on 4 vCPUs (AMD EPYC 9R45).", "Our DFT code, HSE06 single point (18 atoms, 32 k-points): 45 s on 16 vCPUs (AMD EPYC).", "Our DFT code, r²SCAN single point with band energies (18 atoms, 75 k-points, bands at 4 k-points): 7 s on 4 vCPUs (AMD EPYC 9R45).", "Our DFT code, r²SCAN DFPT Γ-point phonons, permittivity and Born charges with their ground state (18 atoms, 75 k-points, further k-points of its own for the field's response): 3.1 min on 4 vCPUs (Intel Xeon 6975P-C).", "pydefect, finite-size charge corrections, 8 runs: 2 to 5 s each on 4 vCPUs, summing to 28 s.", "Its runs, timed or not, include those on the perfect crystal, and any on an element, but not those behind its hull of competing phases."]}}